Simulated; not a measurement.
{"formula": "SrIr4In6", "space_group": "I-42m", "property": "plasma frequency and Fermi velocity", "method": {"name": "r²SCAN", "program": "The DFT code and BoltzTraP2 26.3.1", "known_error": "In our tests on 28 metals, its plasma frequencies missed the measured ones by 13% in the median and were mostly too high, most of all in the magnets Fe and FeSn, at 1.7 and 2.6 times the measured."}, "notes": ["BoltzTraP2 interpolated the bands from 196 irreducible k-points. The sums over the Fermi surface are at 300 K, without spin–orbit coupling. The plasma frequency is Drude's, unscreened. All electrons are taken to have one mean free path λ, which isn't calculated. Correlations that make electrons heavier are left out."], "values": {"plasma_frequency_eV": 2.25, "rms_fermi_velocity_1e5_m_per_s": 2.58, "resistivity_times_mean_free_path_1e-16_ohm_m2": 27.7, "lowest_plasma_frequency_eV": 2.18, "highest_plasma_frequency_eV": 2.37, "resistivity_times_mean_free_path_along_best_axis_1e-16_ohm_m2": 25.5, "resistivity_times_mean_free_path_along_worst_axis_1e-16_ohm_m2": 28.9}, "structure": {"cell": {"a": 6.981, "c": 9.975}, "sites": [["Sr", "2a", 0, 0, 0], ["Ir", "8i", 0.1647, 0.1647, 0.4223], ["In", "4c", 0, 0.5, 0], ["In", "8i", 0.1842, 0.1842, 0.7082]], "relaxed_in": "r²SCAN", "starting_structure": "a calculated one from the Alexandria database"}, "ground_state": {"method": "r²SCAN", "program": "dft", "energy_above_hull_meV_per_atom": 32, "magnetic_order": "none"}, "notes_on_the_results": {"notes": ["The plasma frequency is 2.18 eV in the ab plane and 2.37 along c, with a root mean square of 2.25. On their own k-mesh, these sums have 0.64 states per eV and atom at the Fermi level.", "The resistivity times λ is 28.9 × 10⁻¹⁶ Ω m² in the ab plane and 25.5 along c, with a harmonic mean of 27.7."]}, "run_times": {"this_property": ["r²SCAN single point with band energies (11 atoms, 200 k-points, bands at 40 k-points): 32 s on 4 vCPUs (AMD EPYC).", "r²SCAN single point with band energies, 4 runs (11 atoms, 200 k-points): from 15 s (bands at 102 k-points) to 41 s (bands at 320 k-points) on 16 vCPUs (AMD EPYC), summing to 2.0 min.", "BoltzTraP2, band interpolation and Boltzmann transport, 3 runs (11 atoms, 4 bands): from 3 s (40 irreducible k-points) to 3 s (196 irreducible k-points) on 4 vCPUs (AMD EPYC), summing to 9 s.", "Together these used 35 vCPU-minutes."]}}